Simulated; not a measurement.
{"formula": "K2Mn2C12O12·2H2O", "space_group": "P2_1/c", "property": "electric field gradients and quadrupole couplings", "method": {"name": "r²SCAN+rVV10", "program": "dft", "known_error": "In our tests on 74 crystals, none a known magnet or with a U, 83 quadrupole couplings lay typically 10% from the measured ones, but small ones can be far off, and in four salts with nearly degenerate d orbitals Fe's Mössbauer splittings were mostly 1.6 to 3 times too large."}, "notes": ["The gradients are for atoms at rest. Vzz is the tensor's principal value of largest size. A coupling is the size of eQVzz/h, for the isotope's tabulated quadrupole moment Q (Stone, IAEA, INDC(NDS)-0833, 2021). A site's number counts its element's sites in the structure's order.", "The gradients are those of the magnetic state, whose order, uneven filling of the orbitals or slight distortion can give a site a gradient or an asymmetry that the structure's symmetry forbids. Where it makes a site's atoms differ, the largest is given. An NQR line leaves out the hyperfine field of that order, which would split it.", "Our tests had no ²H. Where water or a CH₃, NH₃ or NH₄ group turns, a measured coupling is an average, and can be far smaller.", "The remaining notes are on the crystal's structure and ground state.", "Without a U, the gap in r²SCAN+rVV10 of a compound with moments on an open d shell can be several times too narrow.", "r²SCAN+rVV10 can choose the wrong magnetic order, or give one to a crystal that really has none."], "caution": "Some of these results are doubtful; see the notes after them.", "values": {"sites": {"K": {"Vzz_1e21_V_per_m2": 1.04, "asymmetry": 0.67, "isotope": "39K", "quadrupole_coupling_size_MHz": 1.52, "highest_NQR_line_MHz": 0.815}, "Mn": {"Vzz_1e21_V_per_m2": 4.04, "asymmetry": 0.5, "Vzz_axis": "towards a neighbouring O", "isotope": "55Mn", "quadrupole_coupling_size_MHz": 32.3, "highest_NQR_line_MHz": 9.27}, "H1": {"Vzz_1e21_V_per_m2": 4.05, "asymmetry": 0.12, "isotope": "2H", "quadrupole_coupling_size_MHz": 0.28, "highest_NQR_line_MHz": 0.218}, "H2": {"Vzz_1e21_V_per_m2": 3.57, "asymmetry": 0.13, "isotope": "2H", "quadrupole_coupling_size_MHz": 0.247, "highest_NQR_line_MHz": 0.193}, "C1": {"Vzz_1e21_V_per_m2": 2.42, "asymmetry": 0.04}, "C2": {"Vzz_1e21_V_per_m2": 3.65, "asymmetry": 0.31}, "C3": {"Vzz_1e21_V_per_m2": 2.31, "asymmetry": 0.2}, "C4": {"Vzz_1e21_V_per_m2": 2.15, "asymmetry": 0.22}, "C5": {"Vzz_1e21_V_per_m2": 3.74, "asymmetry": 0.26}, "C6": {"Vzz_1e21_V_per_m2": 3.54, "asymmetry": 0.29}, "O1": {"Vzz_1e21_V_per_m2": -13.3, "asymmetry": 0.34, "isotope": "17O", "quadrupole_coupling_size_MHz": 8.23, "highest_NQR_line_MHz": 2.42}, "O2": {"Vzz_1e21_V_per_m2": -12.9, "asymmetry": 0.51, "isotope": "17O", "quadrupole_coupling_size_MHz": 7.97, "highest_NQR_line_MHz": 2.28}, "O3": {"Vzz_1e21_V_per_m2": -10.7, "asymmetry": 0.94, "isotope": "17O", "quadrupole_coupling_size_MHz": 6.64, "highest_NQR_line_MHz": 1.77}, "O4": {"Vzz_1e21_V_per_m2": -13.0, "asymmetry": 0.57, "isotope": "17O", "quadrupole_coupling_size_MHz": 8.07, "highest_NQR_line_MHz": 2.29}, "O5": {"Vzz_1e21_V_per_m2": -13.0, "asymmetry": 0.58, "isotope": "17O", "quadrupole_coupling_size_MHz": 8.04, "highest_NQR_line_MHz": 2.28}, "O6": {"Vzz_1e21_V_per_m2": -14.7, "asymmetry": 0.77, "isotope": "17O", "quadrupole_coupling_size_MHz": 9.11, "highest_NQR_line_MHz": 2.5}, "O7": {"Vzz_1e21_V_per_m2": -12.2, "asymmetry": 0.64, "isotope": "17O", "quadrupole_coupling_size_MHz": 7.52, "highest_NQR_line_MHz": 2.11}}}, "structure": {"cell": {"a": 8.354, "b": 10.812, "c": 9.303, "beta": 118.49}, "sites": [["K", "4e", 0.1153, 0.1746, 0.1238], ["Mn", "4e", 0.4161, 0.5967, 0.6825], ["H", "4e", 0.3724, 0.1132, 0.4796], ["H", "4e", 0.4154, 0.2522, 0.524], ["C", "4e", 0.0529, 0.5618, 0.9], ["C", "4e", 0.1162, 0.6167, 0.7872], ["C", "4e", 0.1212, 0.0108, 0.6685], ["C", "4e", 0.173, 0.5536, 0.0674], ["C", "4e", 0.2441, 0.0314, 0.8487], ["C", "4e", 0.3443, 0.6286, 0.1325], ["O", "4e", 0.0355, 0.7067, 0.7002], ["O", "4e", 0.2051, 0.522, 0.4479], ["O", "4e", 0.2473, 0.5557, 0.7873], ["O", "4e", 0.3242, 0.7346, 0.0702], ["O", "4e", 0.3733, 0.1074, 0.8873], ["O", "4e", 0.3879, 0.1744, 0.5615], ["O", "4e", 0.4938, 0.587, 0.2417]], "relaxed_in": "r²SCAN+rVV10", "starting_structure": "a measured one from the Crystallography Open Database"}, "ground_state": {"method": "r²SCAN+rVV10", "program": "dft", "energy_above_hull_meV_per_atom": 127, "magnetic_order": "antiferromagnetic"}, "notes_on_the_results": {"notes": ["By Löwdin's projections, Mn's d orbitals hold 5.21 electrons, and dxy + dx²−y² − (dxz + dyz)/2 − dz² is +0.02, with z along the axis of Vzz. These counts move charge from anions to cations, so they compare only between sites with like neighbours, and to about 0.03 electron. A positive imbalance makes Vzz more positive, but uneven p orbitals, which aren't counted, often outweigh it.", "Where the asymmetry is near 1, Vzz's sign and axis say little."]}, "run_times": {"this_property": ["r²SCAN+rVV10 single point with electric field gradients (68 atoms, 60 k-points, spin-polarised): 3.4 min on 16 vCPUs (AMD EPYC).", "r²SCAN+rVV10 single point (68 atoms, 60 k-points, spin-polarised): 4.4 min on 16 vCPUs (AMD EPYC).", "Together these used 2.1 vCPU-hours."]}}